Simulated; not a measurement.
{"film": "amorphous In–Ga–Zn oxide (In:Ga:Zn = 3:1:1)", "defect": "two H in an oxygen vacancy", "method": "Plane-wave PAW DFT in VASP 6.6.1, with the potentials In_d, Ga_d_GW, Zn, O and H, at 450 eV, in a periodic amorphous cell of about 72 metal atoms, made self-consistent at the one k-point (¼, ¼, ¼). Each run begins with a rough one in PBEsol, which in a charged cell gives a BRMIX warning, as it starts from neutral atoms. Every run is a single point at a structure that r²SCAN relaxed in our DFT code, in a cell that a learned potential had quenched. A defect's structure is a minimum from a search about one site. It needn't be the lowest there, nor its charge the stable one. The cell has one defect for about 100 O, and a uniform background cancels any charge. Its O are matched to the perfect film's by the least movement, which also names any vacant site, and a distance from the defect is from the nearest of that site and its H. r²SCAN and LAK are meta-GGAs, and HSE06 is a screened hybrid. A quadrupole coupling, as NMR sees it, is C_Q = eQV_zz/h, where V_zz is the largest principal value in size of the electric field gradient at the nucleus, with the atoms at rest and no spin. η is that tensor's asymmetry, from 0 to 1, and near 1 the sign of C_Q means little. Q is 2.85783 for ²H, −25.58 for ¹⁷O, 772 for ¹¹⁵In, 107 for ⁷¹Ga and 122 for ⁶⁷Zn, in mb (Pyykkö, Mol. Phys. 116, 1328, 2018), the last good to 8%. The cores are frozen, so their polarisation is left out. The atoms described are any H, any hydroxyl's O, the nearest metal to any H on metal and, where electrons are trapped, the nearby metal or pair of metals whose spheres gain most s electrons in r²SCAN. Beside an H, those must also match the metals that hold the electrons in our DFT code. If that leaves no O or no metal, the most changed one is added, which is that within 4 Å whose 1s level the defect moves most, up or down. In, Ga and Zn count as bonded to O within 2.65, 2.35 and 2.5 Å, and to H within 2.45, 2.2 and 2.25, and H to O within 1.3. Sites with no such form, which can be most of them, give no value. Two sites that lead to one form count once, and a quantity is over those that have it in all its methods.", "film's_making": "The film is modelled by 8 cubic, periodic and stoichiometric cells of 168 atoms, with no surface and no hydrogen of their own. A learned potential cooled each from a melt, at 10 K/ps from 1,900 to 700 K, at no pressure. r²SCAN relaxed the cells to zero pressure, though a cube keeps a shear stress of about 1 GPa, and aged them: it put a vacancy (neutral, and +2) or a proton at each O, or a hydride beside each metal atom, relaxed, undid that and relaxed again, and kept any form that was over 0.04 eV lower with no O–O or metal–metal bond. A wider search can still find lower ones. A sputtered or ALD film isn't made so, and its structure may differ.", "known_errors": "Against PySCF's r²SCAN with all electrons in 11 small molecules, the gradients at In, Ga and Zn were on average 10 to 12% too small with the usual potentials, and 2 to 4% with semicore ones, which free the next s and p shells. With either they were about 4% too small at O, and 3% too large at H. In four cells of amorphous InGaZnO₄, semicore potentials raised In's by 10%, Ga's by 9% and Zn's by 4%. No value here is corrected for that. In five defects' cells with the usual potentials, a cutoff of 600 eV or four k-points moved an element's in r²SCAN by under 1% on average. No larger cell was tried, and no second code has repeated a film.", "lab_check": "Against seven measured couplings of Zn, Ga and O in crystalline oxides and hydroxides, r²SCAN's median miss was 20%, which misses our bar of 15%, LAK's 20% and HSE06's 18%. r²SCAN's were 20 to 26% too small at three Ga, 43% at the one Zn, and up to 17% too large at three O. With semicore potentials, which we tried afterwards, its median miss was 18%. We found none at In or H, or in a film.", "summary_of": "Quadrupole couplings", "density_g/cm³": 6.27, "cells": 8, "the size of ²H's C_Q at a hydroxyl's H at charge +2, in MHz": {"values": 8, "how_many_of_those_are_of_a_form_that": {"leaves a lasting rearrangement of the film": 1}, "mean": {"r²SCAN": 0.244, "LAK": 0.242, "HSE06": 0.245}, "standard_deviation": {"r²SCAN": 0.032, "LAK": 0.033, "HSE06": 0.032}, "least": {"r²SCAN": 0.204, "LAK": 0.202, "HSE06": 0.205}, "most": {"r²SCAN": 0.286, "LAK": 0.286, "HSE06": 0.288}}, "the size of ²H's C_Q at an H on metal at charge +2, in MHz": {"values": 8, "how_many_of_those_are_of_a_form_that": {"leaves a lasting rearrangement of the film": 1}, "mean": {"r²SCAN": 0.053, "LAK": 0.055, "HSE06": 0.054}, "standard_deviation": {"r²SCAN": 0.016, "LAK": 0.016, "HSE06": 0.016}, "least": {"r²SCAN": 0.03, "LAK": 0.031, "HSE06": 0.031}, "most": {"r²SCAN": 0.072, "LAK": 0.075, "HSE06": 0.073}}, "the size of ²H's C_Q at an H on metal at charge 0, in MHz": {"values": 16, "how_many_of_those_are_of_a_form_that": {"relaxes to another structure in HSE06": 2, "leaves a lasting rearrangement of the film": 2}, "mean": {"r²SCAN": 0.064, "LAK": 0.067, "HSE06": 0.067}, "standard_deviation": {"r²SCAN": 0.011, "LAK": 0.012, "HSE06": 0.011}, "least": {"r²SCAN": 0.048, "LAK": 0.05, "HSE06": 0.05}, "most": {"r²SCAN": 0.086, "LAK": 0.09, "HSE06": 0.088}, "mean_by_the_atom's_neighbours,_or_for_a_hydroxyl's_H_by_its_O's": {"InGa (3 values)": {"r²SCAN": 0.076, "LAK": 0.079, "HSE06": 0.078}, "InZn (6 values)": {"r²SCAN": 0.062, "LAK": 0.064, "HSE06": 0.064}}}, "the size of ¹¹⁵In's C_Q at the nearest metal to an H on metal at charge +2, in MHz": {"values": 4, "mean": {"r²SCAN": 181, "LAK": 180, "HSE06": 190}, "standard_deviation": {"r²SCAN": 100, "LAK": 100, "HSE06": 105}, "least": {"r²SCAN": 82, "LAK": 82, "HSE06": 87}, "most": {"r²SCAN": 316, "LAK": 315, "HSE06": 332}}, "the size of ¹¹⁵In's C_Q at the nearest metal to an H on metal at charge 0, in MHz": {"values": 6, "how_many_of_those_are_of_a_form_that": {"relaxes to another structure in HSE06": 1}, "mean": {"r²SCAN": 249, "LAK": 247, "HSE06": 261}, "standard_deviation": {"r²SCAN": 95, "LAK": 95, "HSE06": 100}, "least": {"r²SCAN": 124, "LAK": 124, "HSE06": 129}, "most": {"r²SCAN": 366, "LAK": 363, "HSE06": 383}}, "the size of ¹⁷O's C_Q at a hydroxyl's O at charge +2, in MHz": {"values": 8, "how_many_of_those_are_of_a_form_that": {"leaves a lasting rearrangement of the film": 1}, "mean": {"r²SCAN": 5.34, "LAK": 5.53, "HSE06": 5.4}, "standard_deviation": {"r²SCAN": 0.93, "LAK": 0.81, "HSE06": 0.97}, "least": {"r²SCAN": 3.57, "LAK": 3.91, "HSE06": 3.57}, "most": {"r²SCAN": 6.42, "LAK": 6.36, "HSE06": 6.65}}, "the size of ¹⁷O's C_Q at the most changed O within 4 Å at charge 0, in MHz": {"values": 8, "how_many_of_those_are_of_a_form_that": {"relaxes to another structure in HSE06": 1, "leaves a lasting rearrangement of the film": 1}, "mean": {"r²SCAN": 3.66, "LAK": 3.45, "HSE06": 3.82}, "standard_deviation": {"r²SCAN": 1.22, "LAK": 1.13, "HSE06": 1.29}, "least": {"r²SCAN": 2.25, "LAK": 2.19, "HSE06": 2.24}, "most": {"r²SCAN": 5.72, "LAK": 5.36, "HSE06": 5.98}}, "the size of ⁶⁷Zn's C_Q at the nearest metal to an H on metal at charge 0, in MHz": {"values": 7, "how_many_of_those_are_of_a_form_that": {"relaxes to another structure in HSE06": 1, "leaves a lasting rearrangement of the film": 1}, "mean": {"r²SCAN": 16.1, "LAK": 16.2, "HSE06": 16.4}, "standard_deviation": {"r²SCAN": 4.7, "LAK": 4.8, "HSE06": 4.8}, "least": {"r²SCAN": 9.6, "LAK": 9.7, "HSE06": 9.8}, "most": {"r²SCAN": 21.6, "LAK": 21.6, "HSE06": 21.8}}}